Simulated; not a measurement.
{"formula": "CuGaSeS", "space_group": "Cc", "property": "Bader charges", "method": {"name": "r²SCAN, with Bader's analysis of the density", "program": "our DFT code", "known_error": "In our tests on over 100 crystals, our DFT code's and VASP's mean charges of an element differed by 0.01 e in the median, and by about 0.3 e at most, in perchlorates, where our DFT code's match a calculation with all the electrons."}, "notes": ["A Bader charge is not an oxidation state: in a salt it's usually smaller, and in an alloy it also counts how the atoms share the space.", "Our own script averages the atoms' charges, and gives any maximum of the density on a bond between two like atoms of a non-metal or metalloid to those atoms.", "The remaining notes are on the crystal's structure and ground state.", "r²SCAN puts Cu's and Ag's filled d levels too high, so such a compound's gap is typically 0.6 to 1.1 eV too narrow, and can close."], "structure": {"cell": {"a": 7.725, "b": 7.727, "c": 6.614, "beta": 125.33}, "sites": [["Cu", "4a", 0, 0.1403, 0], ["Ga", "4a", 0.0201, 0.3806, 0.5007], ["Se", "4a", 0.1366, 0.1216, 0.7502], ["S", "4a", 0.139, 0.3764, 0.2509]], "relaxed_in": "r²SCAN", "starting_structure": "a calculated one from the Open Quantum Materials Database"}, "values": {"mean_charges_e": {"Cu": 0.48, "Ga": 1.18, "Se": -0.75, "S": -0.91}, "mean_basin_volumes_Å3": {"Cu": 14.5, "Ga": 13.6, "Se": 28.0, "S": 24.4}}, "ground_state": {"method": "r²SCAN", "program": "our DFT code", "energy_above_hull_meV_per_atom": 5, "magnetic_order": "none"}, "run_times": {"this_property": ["Our DFT code, r²SCAN single point with Bader charges (8 atoms, 245 k-points): 21 s on 4 vCPUs (AMD EPYC)."]}}